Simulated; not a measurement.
{"step": "BBB* → B2* + B*", "face": "tetragonal WSi₂(112)", "about": "Part of a survey of atoms and small clusters of C, B, Si and P, some with N or O, which a precursor or co-reactant might leave in the thermal atomic layer deposition of WSi2 on itself. The slab was cut from the crystal at rev-vdW-DF2's lattice (a = 3.226, c = 7.858 Å), and is 8.4 Å thick, with its lowest 57% of atoms held and Si outermost. In rev-vdW-DF2 it had the lowest surface energy of 19 endings of 9 low-index faces that aren't polar, each in its smallest cell, at chemical potentials midway between those of the film's equilibria with its two neighbouring solids. In rev-vdW-DF2's tests of this slab with Cl, CO and an adatom, a finer k-mesh than the energies' moved an energy of adsorption by up to 0.005 eV (0.3%), a wider cell (where the site was the same) by 0.04 eV (2.4%), and more held layers by 0.09 eV (5.5%), where the percentages are of those energies' mean size. Its outer atoms shift off their symmetric places, in patterns that lie within 0.02 eV a cell of one another. The film is taken to be this form of the crystal, though it may grow in another, or be amorphous.", "method": "Plane-wave PAW DFT in our DFT code. rev-vdW-DF2 made the structures and vibrations, from starts that learned potentials proposed, and r²SCAN+rVV10, optB88-vdW and RPBE are single points on those structures. optB88-vdW is close kin to rev-vdW-DF2, so their agreement shows little, and RPBE has no dispersion, so it binds large fragments too weakly. A star marks what is adsorbed. Each fragment is alone in its cell on a clean face, where a film that grows is crowded and rough. Energies are electronic, with no zero-point energy unless they say so. The slab is W24Si60, with its lowest 48 atoms held, in a cell of 1.24 nm² by 22.5 Å, with a dipole correction. Its k-mesh is 2×2 shifted for structures and 3×3 for energies, which are extrapolated from a Gaussian smearing of 0.2 eV. Each energy had a search for lower electronic states. rev-vdW-DF2's also tested for a magnet, and the other methods have spin only where it found one. Wavenumbers are with the slab held still, so by the reduced mass the stretch of a bond to one of its atoms is too low, by up to about half where that atom is much the lighter. Reactants and products are each at their lowest found, and apart, from runs that aren't among those timed here. Atoms count as bonded within 1.22 times the sum of their covalent radii plus 0.1 Å, and hollows of different stacking aren't told apart.", "search": "The learned potential PET-MAD began 18 scans and 40 guesses with the bonds half made, and refined the lowest, which it also tried at 24 other places. Another learned potential climbed from 32 copies of the lowest tops. DFT tried 2 of the lowest paths, and a lower one may exist. Moves between sites and conformers are taken to be faster than the step. One calculator jumped between all these structures, which is the likely cause of any warning on its trajectory's energy.", "known_errors": ["Against 15 barriers of small molecules on Ru, Rh, Ir and NiAl, derived from measurements (three are those of functionals that match molecular beams, one of them RPBE), the mean absolute error was 0.41 eV (46% of the mean size) in rev-vdW-DF2, 0.50 (55%) in r²SCAN+rVV10, 0.35 (39%) in optB88-vdW and 0.16 (18%) in RPBE. On average rev-vdW-DF2 put the 7 from the gas 0.56 eV (77%) too low, the 5 splittings on the surface 0.29 eV (31%) too low and the 3 recombinations 0.28 eV (22%) too high. In rev-vdW-DF2, 29 differences between them of over 0.2 eV (0.87 on average) were 58% off, and 86% had the right sign. So rev-vdW-DF2 missed our pass mark (0.2 eV and 25%, with differences under 50% off and 85% right in sign). RPBE met it. Trends between faces are barely tested. No measured case had a halogen, a precursor or a large ligand, or was on Mo or a silicide.", "No measured case had B, Si, P, a bare cluster or a C–C scission, and the error in an energy of formation grows with each atom.", "A random 162 steps were searched again on PET-MAD alone, about three times as hard and from another seed. In rev-vdW-DF2 its top was over 0.1 eV lower (about 14% of a typical barrier) in 24, and that much higher in 11. Only 10 of the lower ones were converged saddles that lead to the products, and those were at most 0.5 eV lower.", "As a test of the program alone, VASP made r²SCAN+rVV10 single points on the same structures for 1099 steps of smaller fragments without spin. Its barriers differed from our DFT code's by a mean 0.004 eV (0.6% of their mean size), and by at most 0.03."], "outcome": "On the lowest proposed path DFT couldn't converge this step's saddle, so the barrier is only an estimate, which may be too high or too low. The top is no stationary point: DFT relaxed it with its reacting coordinates held where PET-MAD's path was highest, and with springs on any other bond within the adsorbate that was about to part. ", "reaction_energy_eV": {"rev-vdW-DF2": 0.29, "r²SCAN+rVV10": 0.27, "optB88-vdW": 0.19, "RPBE": 0.39, "range": "0.20 eV, 70% of their mean size (0.10 eV without RPBE)", "signs": "agree"}, "in_rev-vdW-DF2": {"apart": {"BBB*": "B to 2 Si and 1 W (×2); B to 3 Si and 1 W", "B*": "B to 4 Si and 3 W", "B2*": "B to 1 Si and 1 W; B to 2 Si and 1 W"}, "at_the_top": {"bonds_to_the_slab_Å": {"B1–Si(s)": [1.99, 2.04, 2.2, 2.29], "B1–W(s)": [2.46, 2.53], "B2–Si(s)": [1.97, 2.47, 2.54], "B2–W(s)": [2.31], "B3–Si(s)": [1.95, 1.96], "B3–W(s)": [2.44]}, "own_bonds_Å": {"B2–B3": 1.6}, "bader_charge_e": -2.98, "bader_charges_e": {"B1": -1.21, "B2": -0.75, "B3": -1.02}, "work_function_eV": {"clean": 4.63, "with_it": 4.77}, "d_band_centre_of_the_bonded_atoms_when_clean_eV": -0.31, "largest_move_of_a_slab_atom_Å": 1.38, "wavenumbers_cm-1": "162i 329 362 376 444 529 543 664 1049"}}, "doubts": ["Some of these results are doubtful; see the notes after them."], "notes_on_the_results": {"doubts": ["B* has an atom of B sunk below the slab's outer ones, and lies 0.58 eV in rev-vdW-DF2 under its lowest pose without that. Sites under a face weren't sought, so another face's or fragment's may have been missed.", "The top moves distant atoms of the slab by up to 0.5 Å, so its energy may include a change of the face itself."]}, "run_times": ["a search for a fragment's poses with the learned potential PET-MAD (87 atoms): 336 s on 16 vCPUs (AMD EPYC).", "a search for a step's saddles with the learned potential PET-MAD (87 atoms): 584 s on 16 vCPUs (AMD EPYC).", "rev-vdW-DF2 search for a saddle and its ends in our DFT code, with the learned potential PET-MAD choosing the steps, 2 runs (87 atoms): 400 to 897 s each on 16 vCPUs (AMD EPYC).", "rev-vdW-DF2 relaxation of a slab in our DFT code (84 atoms): 26 s on 16 vCPUs (AMD EPYC).", "rev-vdW-DF2 single point on a slab in our DFT code, with a search for lower electronic states, 3 runs (84 to 87 atoms): 18 to 300 s each on 16 vCPUs (AMD EPYC, Intel Xeon).", "r²SCAN+rVV10 single point on a slab in our DFT code, with a search for lower electronic states, 2 runs (84 to 87 atoms): 68 to 91 s each on 16 vCPUs (AMD EPYC).", "optB88-vdW single point on a slab in our DFT code, with a search for lower electronic states, 2 runs (84 to 87 atoms): 23 to 183 s each on 16 vCPUs (AMD EPYC, Intel Xeon).", "RPBE single point on a slab in our DFT code, with a search for lower electronic states, 2 runs (84 to 87 atoms): 18 to 26 s each on 16 vCPUs (AMD EPYC).", "searches for saddles and their ends with a learned potential, and not DFT (87 atoms): 14 s on one shared H100.", "rev-vdW-DF2 force constants of an adsorbate by finite differences in our DFT code (87 atoms): 554 s on 16 vCPUs (Intel Xeon)."]}